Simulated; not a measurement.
{"film": "amorphous In–Ga–Zn oxide (In:Ga:Zn = 2:3:1)", "defect": "one added H", "method": "Plane-wave PAW DFT in VASP 6.6.1, with the potentials In_d, Ga_d_GW, Zn, O and H, at 450 eV, in a periodic amorphous cell of about 72 metal atoms, made self-consistent at the one k-point (¼, ¼, ¼). Each run begins with a rough one in PBEsol, which in a charged cell gives a BRMIX warning, as it starts from neutral atoms. Every run is a single point at a structure that r²SCAN relaxed in our DFT code, in a cell that a learned potential had quenched. A defect's structure is a minimum from a search about one site. It needn't be the lowest there, nor its charge the stable one. The cell has one defect for about 100 O, and a uniform background cancels any charge. Its O are matched to the perfect film's by the least movement, which also names any vacant site, and a distance from the defect is from the nearest of that site and its H. r²SCAN and LAK are meta-GGAs, and HSE06 is a screened hybrid. A shift is a core electron's binding energy, as XPS sees it, less its element's mean in the perfect cell. An initial-state shift has no hole, and is that of the depth of r²SCAN's 1s level, for the metals too. A shift with the hole comes from the cost in total energy of taking an electron from one atom's O 1s, In 3d, Ga 2p or Zn 2p shell and out of the cell, while the valence electrons relax, without spin, and the atoms and the other core electrons are held. That cost less the 1s level's depth is set against its mean over eight O, or two atoms of that metal, drawn at random from the perfect cell, and the difference is added to the initial-state shift. A defect's cell is aligned with the perfect one on the levels of the half of the atoms that lie furthest from the defect. The atoms described are any hydroxyl's O, the nearest metal to any H on metal and, where electrons are trapped, the nearby metal or pair of metals whose spheres gain most s electrons in r²SCAN. Beside an H, those must also match the metals that hold the electrons in our DFT code. If that leaves no O or no metal, the most changed one is added, which is that within 4 Å whose 1s level the defect moves most, up or down. In, Ga and Zn count as bonded to O within 2.65, 2.35 and 2.5 Å, and to H within 2.45, 2.2 and 2.25, and H to O within 1.3.", "film's_making": "The film is modelled by 8 cubic, periodic and stoichiometric cells of 174 atoms, with no surface and no hydrogen of their own. A learned potential cooled each from a melt, at 10 K/ps from 1,900 to 700 K, at no pressure. r²SCAN relaxed the cells to zero pressure, though a cube keeps a shear stress of about 1 GPa, and aged them: it put a vacancy (neutral, and +2) or a proton at each O, or a hydride beside each metal atom, relaxed, undid that and relaxed again, and kept any form that was over 0.04 eV lower with no O–O or metal–metal bond. A wider search can still find lower ones. A sputtered or ALD film isn't made so, and its structure may differ.", "known_errors": "An initial-state shift can have the wrong sign beside a defect: in our first 450 or so defects, r²SCAN's hole added 0.4 to 1.0 eV at a hydroxyl, and took 0.3 to 1.0 eV from a metal with trapped electrons, 0.2 ± 0.1 from a hydride's metal and 0.1 ± 0.2 from an O beside a vacancy. Beside a charged defect that was alone, with no free carriers, the shifts would be roughly 0.2 eV higher for each positive charge and lower for each negative one, which can be 100% of them, and that isn't added. The few drawn atoms leave the zero of the shifts with a hole unsure by about 0.04 eV, or 8% of a shift of 0.5 eV. In five defects' cells, a cutoff of 600 eV or four k-points moved r²SCAN's shifts by at most 0.01 eV, or 2% of their mean size. Between gases, such shifts were within about 5% of those of PySCF with all electrons, though each metal had only two or three gases. No larger cell was tried, and no second code has repeated a film.", "lab_check": "Against hydroxyls' measured O 1s shifts in eight crystalline hydroxides and oxyhydroxides, r²SCAN's were 14% (0.16 eV) off on average, mostly too small, which passes our bar of 25%. LAK's and HSE06's were 12% off. In amorphous InGaZnO₄, ZnGa₂O₄ and ZnAl₂O₄, seven separations of O 1s from a metal's line, less the same in that metal's own oxide, were 92% (0.23 eV) off in r²SCAN, which misses that bar, though the sources themselves scatter by 0.1 to 0.3 eV. The shifts of metal–metal bonds in GaSe and InSe had the right sign and were 33% too small, but are too few for a test. No shift at a vacancy or a hydride was checked.", "series": "XPS shifts: added H atoms in amorphous In–Ga–Zn oxide (In:Ga:Zn = 2:3:1)", "cell": {"name": "cell 7, site 98", "atoms_with_no_defect": "In24 Ga36 Zn12 O102", "side_Å": 12.98, "film's_density_g/cm³": 5.81}, "charge": "+1", "hydrogen_is": "a hydroxyl", "atoms_within_4_Å_of_the_defect_or_described_below,_by_their_numbers_in_this_cell,_xyz_in_Å": "H 174: 0.00 0.00 0.00; O 87: 0.90 0.40 0.13; O 155: -1.50 -0.58 -0.15; Zn 61: -1.18 -0.09 1.99; Zn 62: -1.60 1.10 -1.39; Ga 50: 1.66 0.90 -1.50; O 90: 0.91 -2.14 -0.77; Ga 51: 1.88 -1.56 0.68; O 159: 0.73 -1.19 2.18; O 98: 0.14 1.40 -2.47; In 11: 1.26 2.36 1.32; In 2: -1.14 -2.70 -0.62; O 112: -1.79 2.43 0.04; O 133: 0.02 1.40 2.76; O 91: 2.41 2.31 -0.52; Ga 46: -3.38 -0.87 0.14; O 99: -3.14 0.36 1.66; O 100: 3.47 -0.77 0.40; O 114: 2.87 -0.07 -2.40; O 136: -0.90 -3.49 1.37; O 109: -1.95 -0.40 -3.40; Ga 52: 0.42 -3.03 2.53; Ga 33: -3.17 2.10 1.22", "atoms": [{"line": "O 1s of atom 87", "is": "a hydroxyl's O", "neighbours_(and_how_many_O_each_metal_has)": "Ga at 1.87 Å (4 O), Ga at 2.26 Å (5 O), In at 2.32 Å (6 O); H at 0.993 Å", "from_the_defect_Å": 0.99, "in_the_perfect_film": "Ga at 1.83 Å (4 O), Ga at 1.99 Å (5 O), In at 2.18 Å (6 O)", "moved_from_there_Å": 0.11, "initial-state_shift_in_r²SCAN_eV": 0.77, "of_which_the_change_from_the_perfect_film_eV": 1.33, "shift_with_the_hole_eV": {"r²SCAN": 1.36, "LAK": 1.46, "HSE06": 1.38}}, {"line": "Ga 2p of atom 50", "is": "the most changed metal within 4 Å", "neighbours": "O at 1.80, 1.87, 1.87 and 1.88 Å; nearest metal Ga at 3.15 Å", "from_the_defect_Å": 2.41, "in_the_perfect_film": "O at 1.81, 1.83, 1.88 and 1.90 Å; nearest metal Ga at 2.98 Å", "moved_from_there_Å": 0.1, "initial-state_shift_in_r²SCAN_eV": 0.38, "of_which_the_change_from_the_perfect_film_eV": 0.37, "shift_with_the_hole_eV": {"r²SCAN": 0.39, "LAK": 0.41, "HSE06": 0.43}}], "other_atoms_within_4_Å": {"columns": "the atom (and its neighbours), its distance from the defect in Å, its initial-state shift in r²SCAN, and the change in that from the perfect film, in eV", "rows": ["O 155 (InGaZn2) 1.61 0.17 -0.02", "Zn 61 (5 O) 2.32 0.17 0.16", "Zn 62 (4 O) 2.39 0.36 0.19", "O 90 (InGa2) 2.45 -0.23 0.02", "Ga 51 (5 O) 2.53 0.06 0.23", "O 159 (InGa2Zn) 2.59 0.39 0.06", "O 98 (InGa2Zn) 2.84 0.67 0.10", "In 11 (6 O) 2.98 0.18 0.26", "In 2 (6 O, was 5 O) 2.99 -0.24 0.06", "O 112 (InGaZn) 3.02 -0.18 0.06", "O 133 (In2GaZn) 3.09 0.42 0.09", "O 91 (InGa2) 3.38 0.56 0.29", "Ga 46 (5 O, was 4 O) 3.49 -0.42 0.02", "O 99 (Ga2Zn) 3.57 -0.54 0.02", "O 100 (In2Ga) 3.58 -0.17 0.14", "O 114 (InGaZn) 3.74 0.09 0.15", "O 136 (InGa2) 3.86 -0.07 -0.35", "O 109 (Ga2) 3.94 0.06 0.01", "Ga 52 (4 O) 3.96 0.09 -0.06", "Ga 33 (4 O) 3.99 -0.22 0.06"]}, "initial-state_shifts_in_r²SCAN_of_the_cell's_101_O_other_than_a_hydroxyl's": {"mean_change_from_the_perfect_film_of_the_12_within_4_Å_eV": 0.05, "greatest_eV": {"here": 0.83, "at_the_same_sites_in_the_perfect_film": 0.7}, "number_over_+0.8_eV": {"here": 1, "at_the_same_sites_in_the_perfect_film": 0}}, "rough_addition_to_the_shifts_beside_the_defect_if_it_were_alone,_with_no_background_or_free_carriers,_as_a_point_charge_in_the_film's_calculated_static_permittivity_eV": 0.2, "mean_seconds_for_one_hole_on_16_vCPUs,_with_the_last_two_starting_from_r²SCAN's_orbitals": {"the start in PBEsol": 208, "r²SCAN": 302, "LAK": 393, "HSE06": 2066}, "run_times": ["r²SCAN ground state, with core levels and field gradients, in VASP, 2 runs (174 to 175 atoms): 680 to 748 s each on 16 vCPUs (AMD EPYC).", "single points with a core hole in r²SCAN, then LAK, then HSE06, in VASP, 2 runs (175 atoms): 2,730 to 3,210 s each on 16 vCPUs (Intel Xeon).", "LAK ground state, with core levels and field gradients, in VASP (175 atoms): 1,419 s on 16 vCPUs (Intel Xeon).", "HSE06 ground state, with core levels and field gradients, in VASP (175 atoms): 3,092 s on 16 vCPUs (AMD EPYC)."]}